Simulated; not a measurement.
{"formula": "Cu3SbS4", "space_group": "Pmn2_1", "property": "doping limits", "method": {"name": "r²SCAN supercells of the charged native defects, at one k-point, corrected for their size, and set against HSE06's band edges", "program": "VASP 6.6.1, with our DFT code for the band edges and the permittivity, and pydefect 0.10.1 for the correction", "known_error": "Where two crystals' limits differed by 0.75 eV or more, the one with the lower value had reached the higher measured carrier density in 26 of 26 p-type pairs, mostly against three oxides, and 36 of 47 n-type ones, and in wide gaps the limits can be too hopeful by 0.7 eV or more."}, "notes": ["A limit is the Fermi level at which the first of these native defects costs nothing, and says nothing of whether a dopant dissolves or is shallow.", "The values leave out spin–orbit coupling.", "The remaining notes are on the crystal's structure and ground state.", "A real form can lie above another if it is made at high pressure or temperature. DFT can also misrank two forms, as r²SCAN puts rutile above anatase, and hcp Co above bcc.", "r²SCAN puts Cu's and Ag's filled d levels too high, so such a compound's gap is typically 0.6 to 1.1 eV too narrow, and can close."], "caution": "Some of these results are doubtful; see the notes after them.", "structure": {"cell": {"a": 7.551, "b": 6.544, "c": 6.266}, "sites": [["Cu", "2a", 0, 0.1664, 0], ["Cu", "4b", 0.2514, 0.3316, 0.499], ["Sb", "2a", 0, 0.8333, 0.5026], ["S", "2a", 0, 0.1802, 0.6356], ["S", "2a", 0, 0.8324, 0.1145], ["S", "4b", 0.2388, 0.3428, 0.1352]], "relaxed_in": "r²SCAN", "starting_structure": "a calculated one from the Materials Project"}, "values": {"host_band_gap_eV": 0.47, "p_type_limit_above_valence_band_eV": -2.42, "n_type_limit_below_conduction_band_eV": null, "growth_for_these_limits": "the only one that competing phases leave", "are_only_lower_bounds": true}, "ground_state": {"method": "r²SCAN", "program": "our DFT code", "energy_above_hull_meV_per_atom": 21, "magnetic_order": "none"}, "notes_on_the_results": {"notes": ["The limits are from vacancies of Cu, Sb and S; interstitial Cu, Sb and S; the antisites S on Cu, S on Sb, Cu on S, Sb on Cu, Cu on Sb and Sb on S. Net charges are in brackets, with any spin. With its electrons paired, each is taken at its usual charges, or, if it has none, at growing charges of both signs, up to one that is too great for it, and beyond 4 only as far as its ions' full charges lead. Unpaired electrons are tried where one of those states has a level for them. A listed state needn't be the defect's stable one anywhere in the gap, and at a high charge may include carriers that the host traps beside it. The supercell has 64 atoms, and its images lie 11.8 Å apart. There, at one mean-value k-point, away from Γ, VASP relaxed 54 defect structures with PBEsol, and then, with r²SCAN, each defect's best at each charge that it held. A relaxation stops, often at its first step in the second functional, once it is predicted to gain under 4 meV more in the first or 8 meV in the second, and that gain is counted. One that runs out of steps may have up to 50 meV left. The size correction (after Kumagai and Oba) uses a static permittivity of 19 to 26 by axis, from our DFT code's perturbation theory with r²SCAN. That functional gives this crystal next to no gap, so the permittivity is a rough one, from a coarse k-mesh that avoids the points of high symmetry.", "Aligned by the mean electrostatic potential, HSE06's valence-band top lies 0.61 eV below r²SCAN's, and its conduction-band bottom 0.13 eV below r²SCAN's, whose gap is 0.00 eV with the supercell's settings. Since its bands meet or nearly do, r²SCAN's edges needn't be the same states as HSE06's, so whatever rests on them is rough. The chemical potentials are bounded by the crystal's competing phases, calculated in our DFT code with r²SCAN at 0 K. Any lower form of its own formula is ignored. These energies put the crystal 21 meV per atom above its competing phases of other formulas, which is within the functional's error, so it is taken as level with them, which narrows the chemical potentials' range or fixes them.", "p-type limit: −2.42 eV, counted from the valence-band top into the gap, and so inside the band. Only with the Fermi level there would interstitial Cu (+) cost nothing. This is with chemical potentials, counted from the elements at 0 K, of −0.59 eV for Cu, −0.85 eV for Sb and 0.00 eV for S, in equilibrium with elemental S, solid Cu₉Sb₄S₁₂ (structure by analogy) and solid CuS from our own calculations. The limit depends on how stable solid CuS really is, for which only a predicted structure was used.", "In that growth, with the Fermi level at the valence-band top, the formation energy is 2.42 eV for interstitial Cu (+). Interstitial Cu (+) has 3 S at 2.28 to 2.35 Å, 2 Cu at 2.55 Å and 1 Sb at 2.63 Å.", "n-type limit: not settled, since the whole cell rearranged around the Sb vacancy (5−), which might pin first. The structures that did settle put it at −0.07 eV or more, counted from the conduction-band bottom into the gap. Only with the Fermi level at that value would the Cu vacancy (−) cost nothing. This is in the same growth. The limit depends on how stable solid CuS really is, for which only a predicted structure was used.", "In that growth, with the Fermi level at the conduction-band bottom, the formation energies, in the order in which the acceptors would pin it, are 0.07 eV for the Cu vacancy (−), 1.37 eV for Cu on Sb (4−) and 2.41 eV for Sb on S (−). Around the Cu vacancy (−), its 4 nearest S (at first 2.28 to 2.31 Å away) move about 0.05 Å inwards.", "The S vacancy (2+), interstitial Sb (5+), interstitial Sb (3+), S on Cu (3+), S on Cu (+), S on Sb (+), Cu on S (+), Cu on S (3+), Sb on Cu (4+), Sb on Cu (2+), the S vacancy (2−), interstitial S (2−), Cu on S (−) and Cu on S (3−) are left out, since each doesn't hold that charge here, and takes electrons from the valence band or from distant atoms. Whether a defect holds a charge was tested only in PBEsol or r²SCAN, so a state that is left out might be held with the Fermi level between r²SCAN's band edge and HSE06's. The p-type limit lies beyond r²SCAN's own band edge, so such a state could pin the Fermi level sooner. A hole or an electron in a wide orbital that is made of a band's own states is taken to move with that band's edge from r²SCAN to HSE06. The formation energies above include that change, which is 1.21 eV for interstitial Cu (+). Far inside a band, a charge state that wasn't calculated can form first. So may one that the defect doesn't hold at the band's edge. Such a limit can therefore be too hopeful, by up to about 1 eV.", "A separate study of Cu on Sb found a state at a charge of +1 that isn't counted here. In the same growth it would put the p-type limit at −0.13 eV, so the one that is given may be too hopeful.", "The remaining notes are on the crystal's structure and ground state.", "Another structure of this formula, a measured one (COD 9011133) in space group I-42m, lies 7 meV per atom below the crystal."]}, "run_times": {"this_property": ["Our DFT code, r²SCAN single point (16 atoms, 36 k-points): 13 s on 4 vCPUs (AMD EPYC).", "Our DFT code, HSE06 single point with band energies, 2 runs (16 atoms, 54 k-points, bands at 4 k-points): 3.1 to 3.6 min each on 16 vCPUs (AMD EPYC).", "Our DFT code, HSE06 single point (16 atoms, 54 k-points): 1.7 min on 16 vCPUs (AMD EPYC).", "Our DFT code, r²SCAN single point with band energies (16 atoms, 64 k-points, bands at 4 k-points): 17 s on 4 vCPUs (AMD EPYC).", "Our DFT code, r²SCAN DFPT permittivity and Born charges with their ground state (16 atoms, 36 k-points): 4.6 min on 16 vCPUs (AMD EPYC).", "Our DFT code, r²SCAN DFPT Γ-point phonons with their ground state (16 atoms, 36 k-points): 47 min on 16 vCPUs (AMD EPYC).", "pydefect, finite-size charge corrections, 72 runs: 1 to 3 s each on 4 vCPUs, summing to 2.7 min.", "Its runs, timed or not, include those on the perfect crystal, and any on an element, but not those behind its hull of competing phases."]}}